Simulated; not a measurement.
{"formula": "Sc6IrPd5", "space_group": "Cmmm", "property": "orbital make-up of the electronic states", "method": {"name": "r²SCAN, with Löwdin's projections of the states", "program": "our DFT code", "known_error": "In our tests on 61 crystals, our DFT code and VASP agreed within 0.05 eV on a centre and 1 point on a share nine times in ten, but another choice of orbitals often changes a share by 10 to 60% of itself, and typically moves a centre by 0.1 eV, or by 0.3 for an early metal's d and 0.7 for a metal's p."}, "notes": ["Our DFT code projects the states on free atoms' orbitals, made orthogonal by Löwdin's method, and our own script averages over energy, so counts and shares are approximate.", "A shell's centre is the mean energy of the middle 80% of its filled states, over all its element's atoms, and its marks are the means around their 10% and 90% points. Its count includes its share of the bonds, so a formally empty shell has one too.", "Energies are from the Fermi level, and states are counted down to −12 eV, or −17 for Sc 3d. A shell may have gaps between its marks, so its centre is a mean and needn't be a level. Weight in a distant band can pull a mark far out, and the centre too.", "Densities of states are of both spins, and are converged to about 5%, except beside narrow peaks and in dips. Those at the Fermi level are averaged over about 0.1 eV, so beside a steep edge they take in its tail.", "The rest of the states lies in shells that aren't named, such as most elements' outer s, or in no orbital, as between the atoms. Most metals' empty p shells aren't projected on, so their neighbours' counts and shares take in part of that weight.", "The d shell of Sc is wide enough to take in part of the neighbours' states, so its weight in the filled states and at the Fermi level can be too high.", "These states are calculated without spin–orbit coupling, which would split Ir 5d."], "values": {"filled_shells": {"Sc 3d": {"electrons_per_atom": 1.8, "centre_eV": -2.6, "lower_mark_eV": -4.6, "upper_mark_eV": -0.3}, "Ir 5d": {"electrons_per_atom": 8.1, "centre_eV": -3.04, "lower_mark_eV": -4.4, "upper_mark_eV": -1.9}, "Pd 4d": {"electrons_per_atom": 9.3, "centre_eV": -3.72, "lower_mark_eV": -4.6, "upper_mark_eV": -2.5}}, "states_at_the_fermi_level_per_eV_per_atom": 0.58, "mean_states_per_eV_per_atom_in_ranges_from_the_fermi_level": {"−1.5 to 0 eV": 0.44, "−0.3 to 0 eV": 0.56, "0 to 0.3 eV": 0.63, "0 to 1.5 eV": 1.0}, "shares_at_the_fermi_level_percent": {"Sc 3d": 51, "Pd 4d": 15, "Ir 5d": 5, "the rest": 30}, "states_at_the_fermi_level_per_eV_per_atom_of_its_element": {"Sc 3d": 0.59, "Ir 5d": 0.35, "Pd 4d": 0.21}}, "structure": {"cell": {"a": 4.638, "b": 13.912, "c": 6.561}, "sites": [["Sc", "4k", 0, 0, 0.244], ["Sc", "8n", 0, 0.3362, 0.2475], ["Ir", "2b", 0.5, 0, 0], ["Pd", "2c", 0.5, 0, 0.5], ["Pd", "4i", 0, 0.1689, 0], ["Pd", "4j", 0, 0.1672, 0.5]], "relaxed_in": "r²SCAN", "starting_structure": "a calculated one from the Alexandria database"}, "ground_state": {"method": "r²SCAN", "program": "our DFT code", "energy_above_hull_meV_per_atom": 0, "magnetic_order": "none"}, "notes_on_the_results": {"notes": ["Within 1.5 eV of the Fermi level the density of states, per eV and atom and averaged over about 0.1 eV, is highest (1.50) at the upper end of that range. Within 1.5 eV of the Fermi level it is lowest (0.32) at the lower end of that range."]}, "run_times": {"this_property": ["Our DFT code, r²SCAN single point with density of states (12 atoms, 384 k-points, 2,250-point k-mesh for the density of states): 78 s on 16 vCPUs (Intel Xeon)."]}}